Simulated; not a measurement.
{"formula": "MgGa2Te4", "space_group": "R-3m", "property": "lattice thermal conductivity", "of": {"temperature_K": 300}, "method": {"name": "the phonons' Boltzmann equation with three-phonon, four-phonon and isotope scattering, and wave-like tunnelling between branches, on forces from r²SCAN+rVV10", "program": "The DFT code, phono3py 4.13 and FourPhonon 1.3, with our own scripts for the force constants", "known_error": "In our test of r²SCAN+rVV10 near 300 K on 14 crystals of layers or chains, and none of molecules, it was typically a factor of 1.4 from the measured value, and mostly too high."}, "notes": ["The crystal is taken as perfectly ordered, and any mixing of its elements on one kind of site, as in a solid solution, would usually lower the conductivity, and greatly if their masses differ widely.", "The conductivity is a mean over directions, for the perfect lattice as it is at 0 K, whether or not that survives to this temperature.", "The force constants were fitted to the forces in 114 randomly displaced supercells, without the long-range forces of Born charges, for which the crystal's gap in r²SCAN+rVV10 is too narrow.", "Across weak bonds the value is the least sure: in three layered crystals, other random supercells moved it by 11 to 24%, and the ratio of the best direction to the worst by up to 37%.", "The strongest bonds set the cubic forces' share, which says little of a loosely held atom.", "The carriers' medians are weighted by the heat that each mode carries, and that of the free path needn't be the product of the other two. These medians follow whichever modes still carry the heat, so more scattering can raise them.", "The carriers' speed along a direction is only its part that way, and the figures that name no direction are of the mean.", "Branches are counted from the lowest at each wavevector.", "The phonons' mesh has 1,521 wavevectors, and a listed mode's share of the heat is that of all its equivalent wavevectors together. The modes nearest Γ also stand for the longer waves that the mesh misses, so their shares, and those of the lowest frequencies, depend on the mesh.", "Tunnelling between branches is in the conductivity, and is left out of the shares of the heat and of the medians.", "The grains' walls are taken to scatter every phonon. The values by axis within one grain include tunnelling.", "An element's sites are numbered in the order in which the structure lists them.", "Wavevectors q are in the reciprocal axes of the conventional cell.", "The values leave out spin–orbit coupling.", "The remaining notes are on the crystal's structure and ground state.", "With spin–orbit coupling a gap in r²SCAN+rVV10 is usually too narrow, so it needn't be nearer the real one than the gap without."], "caution": "The crystal's structure or ground state is in some doubt; see the notes after the results.", "structure": {"cell": {"a": 4.217, "c": 41.854}, "sites": [["Mg", "3a", 0, 0, 0], ["Ga", "6c", 0, 0, 0.2365], ["Te", "6c", 0, 0, 0.1251], ["Te", "6c", 0, 0, 0.2969]], "relaxed_in": "r²SCAN+rVV10", "starting_structure": "a guess, made by putting other elements into a known structure and scaling its cell"}, "values": {"conductivity_W_per_m_K": 4.7, "conductivity_by_axis_W_per_m_K": {"a": 6.3, "b": 6.3, "c": 1.5}, "isotopically_pure_conductivity_W_per_m_K": 4.8, "conductivity_in_100_nm_grains_W_per_m_K": 3.0, "conductivity_by_axis_within_one_100_nm_grain_W_per_m_K": {"a": 4.2, "b": 4.2, "c": 0.52}, "frequency_below_which_heat_is_carried_in_100_nm_grains_cm-1": {"50%": 50, "90%": 81}, "percent_of_heat_by_the_lowest_three_branches_in_100_nm_grains": 42, "lattice_thermal_diffusivity_mm2_per_s": 3.7, "isochoric_heat_capacity_MJ_per_m3_K": 1.29, "heat_carriers": {"median_free_path_nm": 37, "median_speed_km_per_s": 1.7, "median_lifetime_ps": 20, "percent_of_heat_capacity_that_carries_half_the_heat": 2.9}, "heat_carriers_along_the_best_direction": {"median_speed_km_per_s": 1.4, "median_lifetime_ps": 17, "percent_of_heat_capacity_that_carries_half_the_heat": 2.2}, "heat_carriers_along_the_worst_direction": {"median_speed_km_per_s": 1.4, "median_lifetime_ps": 120, "percent_of_heat_capacity_that_carries_half_the_heat": 0.06}, "frequency_below_which_heat_is_carried_cm-1": {"50%": 39, "90%": 76}, "percent_of_heat_by_frequency_cm-1": {"0 to 10": 4, "10 to 20": 15, "20 to 30": 16, "30 to 40": 18, "40 to 50": 10, "50 to 60": 13, "60 to 70": 9, "70 to 80": 8, "80 to 90": 3, "over 90": 4}, "percent_of_heat_by_branch": {"1": 19, "2": 16, "3": 19, "4": 9, "5": 10, "6": 10, "7 to 21": 17}, "modes_that_carry_the_most_heat": [{"branch": 3, "at": "q = (1/13, 0, 0)", "equivalent_wavevectors": 6, "frequency_cm-1": 25, "speed_km_per_s": 3.4, "lifetime_ps": 53, "percent_of_heat": 2.2}, {"branch": 3, "at": "q = (0, 0, 1/3)", "equivalent_wavevectors": 2, "frequency_cm-1": 8, "speed_km_per_s": 2.8, "lifetime_ps": 770, "percent_of_heat": 2.1}, {"branch": 1, "at": "q = (1/13, 0, 0)", "equivalent_wavevectors": 6, "frequency_cm-1": 10, "speed_km_per_s": 1.7, "lifetime_ps": 180, "percent_of_heat": 2.0}, {"branch": 3, "at": "q = (1/13, 0, 1/3)", "equivalent_wavevectors": 6, "frequency_cm-1": 26, "speed_km_per_s": 3.3, "lifetime_ps": 53, "percent_of_heat": 1.9}, {"branch": 3, "at": "q = (0, 1/13, 1/3)", "equivalent_wavevectors": 6, "frequency_cm-1": 26, "speed_km_per_s": 3.3, "lifetime_ps": 51, "percent_of_heat": 1.8}, {"branch": 1, "at": "q = (0, 1/13, 1/3)", "equivalent_wavevectors": 6, "frequency_cm-1": 12, "speed_km_per_s": 1.8, "lifetime_ps": 170, "percent_of_heat": 1.7}, {"branch": 2, "at": "q = (1/13, 0, 0)", "equivalent_wavevectors": 6, "frequency_cm-1": 13, "speed_km_per_s": 1.7, "lifetime_ps": 160, "percent_of_heat": 1.7}, {"branch": 2, "at": "q = (1/13, 0, 1/3)", "equivalent_wavevectors": 6, "frequency_cm-1": 14, "speed_km_per_s": 1.7, "lifetime_ps": 140, "percent_of_heat": 1.2}], "heat_capacity_weighted_anharmonic_linewidth_percent_of_frequency": 1.6, "cubic_forces_at_classical_thermal_displacements_percent_of_harmonic": 20, "four_phonon_percent_of_heat_carrying_phonons_scattering": 12, "tunnelling_percent_of_conductivity": 1}, "ground_state": {"method": "r²SCAN+rVV10", "program": "dft", "energy_above_hull_meV_per_atom": 27, "magnetic_order": "none"}, "notes_on_the_results": {"notes": ["The conductivity would be 16% higher without four-phonon scattering, and 8% lower in the relaxation-time approximation.", "Our own correction for the longest sound waves, which phono3py's mesh samples poorly, gives 6% of the conductivity.", "By the fitted force constants, the lowest optical mode at Γ is 28 cm⁻¹, moving the atoms mostly perpendicular to c, with 79% of its kinetic energy on Te (52% on Te2 and 27% on Te1) and 15% on Ga; and the lowest mode of the waves that double the cell, at q = (0, 0, 3/2), is 14 cm⁻¹, moving the atoms mostly perpendicular to c, with 79% of its kinetic energy on Te (53% on Te2 and 27% on Te1) and 15% on Ga. Under 40 cm⁻¹ the fit can be off by tens of cm⁻¹, and can hide a weak instability. A mode can be low because its atoms are heavy, so these shares needn't show which atom is held most loosely.", "A separate calculation of its harmonic spectrum, by frozen waves, found no imaginary mode at its own wavevectors.", "The remaining notes are on the crystal's structure and ground state.", "The crystal lies 27 meV per atom above another structure of this formula, one built by analogy with a form of ZnGa₂Te₄, in space group I-4.", "In r²SCAN+rVV10, a gap as narrow as this crystal's is often half the real one, or less."]}, "run_times": {"this_property": ["Drawing of randomly displaced supercells: 1 s on 4 vCPUs (AMD EPYC).", "r²SCAN+rVV10 single point, 118 runs: from 11 s (28 atoms, 18 k-points) to 50 s (35 atoms, 48 k-points) on 16 vCPUs, summing to 39 min.", "phono3py and FourPhonon, phonon Boltzmann transport with three-phonon scattering and randomly sampled four-phonon processes, after a fit of force constants to given forces (7 atoms, 1,521 three-phonon q-points): 4.7 min on 16 vCPUs (Intel Xeon).", "Together these used 12 vCPU-hours."]}}